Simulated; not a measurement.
{"formula": "La4RuGa", "space_group": "C2/c", "property": "orbital make-up of the electronic states", "method": {"name": "r²SCAN, with Löwdin's projections of the states", "program": "our DFT code", "known_error": "In our tests on 61 crystals, our DFT code and VASP agreed within 0.05 eV on a centre and 1 point on a share nine times in ten, but another choice of orbitals often changes a share by 10 to 60% of itself, and typically moves a centre by 0.1 eV, or by 0.3 for an early metal's d and 0.7 for a metal's p."}, "notes": ["Our DFT code projects the states on free atoms' orbitals, made orthogonal by Löwdin's method, and our own script averages over energy, so counts and shares are approximate.", "A shell's centre is the mean energy of the middle 80% of its filled states, over all its element's atoms, and its marks are the means around their 10% and 90% points. Its count includes its share of the bonds, so a formally empty shell has one too.", "Energies are from the Fermi level, and states are counted down to −12 eV, or −17 for La 5d, Ga 4s and Ga 4p. A shell may have gaps between its marks, so its centre is a mean and needn't be a level. Weight in a distant band can pull a mark far out, and the centre too.", "Densities of states are of both spins, and are converged to about 5%, except beside narrow peaks and in dips. Those at the Fermi level are averaged over about 0.1 eV, so beside a steep edge they take in its tail.", "The rest of the states lies in shells that aren't named, such as most elements' outer s, or in no orbital, as between the atoms. Most metals' empty p shells aren't projected on, so their neighbours' counts and shares take in part of that weight.", "The d shell of La is wide enough to take in part of the neighbours' states, so its weight in the filled states and at the Fermi level can be too high.", "The f shell of La is empty in the free atom, so its count is mixed in from other states, and its weight in the filled states and at the Fermi level depends much on the projection."], "caution": "The crystal's structure or ground state is in some doubt; see the notes after the results.", "structure": {"cell": {"a": 9.05, "b": 14.249, "c": 6.396, "beta": 119.32}, "sites": [["La", "8f", 0.1197, 0.1835, 0.0802], ["La", "8f", 0.222, 0.436, 0.3265], ["Ru", "4e", 0, 0.0048, 0.25], ["Ga", "4e", 0, 0.6253, 0.25]], "relaxed_in": "r²SCAN", "starting_structure": "a calculated one from the Alexandria database"}, "values": {"filled_shells": {"La 5d": {"electrons_per_atom": 2.2, "centre_eV": -1.48, "lower_mark_eV": -3.6, "upper_mark_eV": -0.3}, "La 4f": {"electrons_per_atom": 0.2, "centre_eV": -1.29, "lower_mark_eV": -2.6, "upper_mark_eV": -0.2}, "Ru 4d": {"electrons_per_atom": 7.3, "centre_eV": -2.13, "lower_mark_eV": -2.8, "upper_mark_eV": -1.1}, "Ga 4s": {"electrons_per_atom": 1.2, "centre_eV": -5.77, "lower_mark_eV": -6.0, "upper_mark_eV": -4.8}, "Ga 4p": {"electrons_per_atom": 2.2, "centre_eV": -1.14, "lower_mark_eV": -2.4, "upper_mark_eV": -0.4}}, "states_at_the_fermi_level_per_eV_per_atom": 0.65, "mean_states_per_eV_per_atom_in_ranges_from_the_fermi_level": {"−1.5 to 0 eV": 0.99, "−0.3 to 0 eV": 0.82, "0 to 0.3 eV": 0.8, "0 to 1.5 eV": 1.22}, "shares_at_the_fermi_level_percent": {"La 5d": 64, "Ga 4p": 9, "Ru 4d": 8, "La 4f": 6, "Ga 4s": 1, "the rest": 13}, "states_at_the_fermi_level_per_eV_per_atom_of_its_element": {"La 5d": 0.62, "La 4f": 0.061, "Ru 4d": 0.3, "Ga 4s": 0.022, "Ga 4p": 0.35}}, "ground_state": {"method": "r²SCAN", "program": "our DFT code", "energy_above_hull_meV_per_atom": 36, "magnetic_order": "ferromagnetic", "kind_of_order_is_decided_in_this_method": false}, "notes_on_the_results": {"notes": ["Within 1.5 eV of the Fermi level the density of states, per eV and atom and averaged over about 0.1 eV, is highest (1.84) at +1.40 eV. Within 1.5 eV of the Fermi level it is lowest (0.63) at −0.05 eV.", "The remaining notes are on the crystal's structure and ground state.", "The magnetic order is undecided, since a rougher run with opposed spins, which are slight within the atomic spheres, ended near or below parallel spins and wasn't followed up. DFT often gives a metal weak moments that the real one lacks, so this one's may not be real."]}, "run_times": {"this_property": ["Our DFT code, r²SCAN single point with density of states (12 atoms, 6×6×6 k-mesh, 12×12×12 k-mesh for the density of states, spin-polarised): 4.2 min on 16 vCPUs (AMD EPYC)."]}}